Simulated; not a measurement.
{"formula": "InGaP2", "space_group": "P-4m2", "property": "orbital make-up of the electronic states", "method": {"name": "r²SCAN, with Löwdin's projections of the states", "program": "our DFT code", "known_error": "In our tests on 61 crystals, our DFT code and VASP agreed within 0.05 eV on a centre and 1 point on a share nine times in ten, but another choice of orbitals often changes a share by 10 to 60% of itself, and typically moves a centre by 0.1 eV, or by 0.3 for an early metal's d and 0.7 for a metal's p."}, "notes": ["Our DFT code projects the states on free atoms' orbitals, made orthogonal by Löwdin's method, and our own script averages over energy, so counts and shares are approximate.", "A shell's centre is the mean energy of the middle 80% of its filled states, over all its element's atoms, and its marks are the means around their 10% and 90% points. Its count includes its share of the bonds, so a formally empty shell has one too.", "Energies are from the valence-band top, and states are counted down to −17 eV. A shell may have gaps between its marks, so its centre is a mean and needn't be a level. Weight in a distant band can pull a mark far out, and the centre too.", "The shares of the highest filled and the lowest empty state are means over any states that are degenerate with them. Those within 0.3 eV can differ, since a flatter band nearby can outweigh that state.", "These states are calculated without spin–orbit coupling, which would split In 5p.", "The remaining notes are on the crystal's structure and ground state.", "The gap in r²SCAN is typically 20 to 30% too narrow, by our tests."], "caution": "Some of these results are doubtful; see the notes after them.", "structure": {"cell": {"a": 4.002, "c": 5.718}, "sites": [["In", "1a", 0, 0, 0], ["Ga", "1c", 0.5, 0.5, 0.5], ["P", "2g", 0, 0.5, 0.2714]], "relaxed_in": "r²SCAN", "starting_structure": "an ordered model of a disordered alloy, made by putting other elements into a structure from the Materials Project or the Crystallography Open Database and relaxing it with the learned potential PET-OMat"}, "values": {"filled_shells": {"In 5s": {"electrons_per_atom": 1.0, "centre_eV": -6.09, "lower_mark_eV": -11.0, "upper_mark_eV": -3.0}, "In 5p": {"electrons_per_atom": 1.7, "centre_eV": null, "lower_mark_eV": null, "upper_mark_eV": -1.1}, "Ga 4s": {"electrons_per_atom": 1.0, "centre_eV": -7.19, "lower_mark_eV": -11.5, "upper_mark_eV": -3.9}, "Ga 4p": {"electrons_per_atom": 1.8, "centre_eV": null, "lower_mark_eV": null, "upper_mark_eV": -1.7}, "P 3p": {"electrons_per_atom": 3.8, "centre_eV": -2.84, "lower_mark_eV": -6.1, "upper_mark_eV": -0.9}}, "shares_within_0.3_eV_of_the_valence_band_top_percent": {"P 3p": 86, "In 5p": 8, "Ga 4p": 3, "the rest": 3}, "shares_within_0.3_eV_of_the_conduction_band_bottom_percent": {"Ga 4s": 35, "P 3p": 10, "In 5p": 8, "Ga 4p": 7, "In 5s": 5, "the rest": 35}, "shares_of_the_highest_filled_state_percent": {"P 3p": 90, "In 5p": 5, "Ga 4p": 2, "the rest": 3}, "shares_of_the_lowest_empty_state_percent": {"Ga 4s": 40, "In 5s": 15, "P 3p": 3, "the rest": 42}}, "ground_state": {"method": "r²SCAN", "program": "our DFT code", "energy_above_hull_meV_per_atom": 29, "magnetic_order": "none"}, "notes_on_the_results": {"notes": ["Part of In 5p lies far down, among the s bands, which pull its lower mark down to −10.8 eV, and can pull its centre too, which comes out at −4.33 eV, so neither is given as a value.", "Part of Ga 4p lies far down, among the s bands, which pull its lower mark down to −10.7 eV, and can pull its centre too, which comes out at −4.70 eV, so neither is given as a value.", "The rest of the states lies in shells that aren't named, such as most elements' outer s, or in no orbital, as between the atoms. At the lowest empty state it is so large that the named shells are a poor description.", "The remaining notes are on the crystal's structure and ground state.", "Another structure of this formula, one from Alexandria in space group I-42d, lies 17 meV per atom below the crystal."]}, "run_times": {"this_property": ["Our DFT code, r²SCAN single point with density of states (4 atoms, 180 k-points, 1,960-point k-mesh for the density of states): 15 s on 4 vCPUs (AMD EPYC)."]}}